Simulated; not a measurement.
{"formula": "AgAuZn4", "space_group": "F-43m", "property": "relaxed structure and formation energy", "method": {"name": "r²SCAN", "program": "dft", "known_error": "On alloys and other crystals with few anions or none in our tests, it missed measured formation enthalpies by 0.05 eV per atom and volumes by 1.5% on average. Its competing phases and elements may have used any of our builds. Put on one zero, their energies agreed within 0.13 meV per atom in nine of ten, but about one magnetic run in fifty ended in another state."}, "notes": ["A learned potential took the relaxation's first steps, and DFT finished it. No distortion of lower symmetry was looked for, except any that an order of spins or orbitals brings, so the crystal may be unstable against one.", "The values with spin–orbit coupling rest on a further run, with no atom moved. All the others leave it out.", "The hull is built from a list of measured and predicted phases of these elements, in the same method. Most of those were relaxed by a learned potential and then loosely by DFT, which in a few left the potential's cell as it was.", "In our tests the cohesive energies of 22 transition metals missed by 0.4 eV per atom on average, and a compound carries its elements' errors in proportion.", "The states at the Fermi level are averaged over about 0.1 eV.", "The formation energy is relative to fcc Ag, fcc Au and hcp Zn.", "Our list of phases has no other structure of this formula, so none was compared."], "structure": {"cell": {"a": 7.094}, "sites": [["Ag", "4a", 0, 0, 0], ["Au", "4c", 0.25, 0.25, 0.25], ["Zn", "16e", 0.625, 0.625, 0.625]], "relaxed_in": "r²SCAN", "before_relaxation": {"source": "a calculated one from the Alexandria database", "space_group": "F-43m", "cell": {"a": 7.195}, "sites": [["Ag", "4a", 0, 0, 0], ["Au", "4c", 0.25, 0.25, 0.25], ["Zn", "16e", 0.625, 0.625, 0.625]]}}, "values": {"formation_energy_eV_per_atom": -0.091, "energy_above_hull_meV_per_atom": 45, "cohesive_energy_eV_per_atom": 2.12, "band_gap_eV": 0.0, "states_at_fermi_level_per_eV_per_atom": 0.16, "unenhanced_sommerfeld_coefficient_mJ_per_K2_per_mol_of_atoms": 0.37, "density_g_per_cm3": 10.54, "volume_Å3_per_atom": 14.88, "magnetic_order": "none", "formation_energy_with_spin_orbit_eV_per_atom": -0.094, "band_gap_with_spin_orbit_eV": 0.0, "states_at_fermi_level_with_spin_orbit_per_eV_per_atom": 0.16, "dimensions_of_bonding": 3, "is_polar": false, "nearest_neighbours_Å": {"Zn–Zn": 2.51, "Ag–Zn": 2.94, "Au–Zn": 2.94}, "neighbours": {"Ag": "12 Zn at 2.94 Å and 4 Au at 3.07 Å", "Au": "12 Zn at 2.94 Å and 4 Ag at 3.07 Å", "Zn": "6 Zn at 2.51 Å, 3 Au at 2.94 Å and 3 Ag at 2.94 Å [icosahedron]"}, "lowest_mixture_of_other_formulas": [{"formula": "AuZn3", "space_group": "Pm-3n", "share_of_atoms": 0.667, "formation_energy_eV_per_atom": -0.18, "structure_is_from": "the Materials Project"}, {"formula": "Ag6Zn7", "space_group": "R-3m", "share_of_atoms": 0.271, "formation_energy_eV_per_atom": -0.052, "structure_is_from": "Alexandria"}, {"formula": "Ag2Zn", "space_group": "P-62m", "share_of_atoms": 0.062, "formation_energy_eV_per_atom": -0.038, "structure_is_from": "Alexandria"}], "energy_above_that_mixture_meV_per_atom": 45}, "notes_on_the_results": {"notes": ["No lower state came from starting with parallel spins."]}, "run_times": {"relaxation_and_ground_state": ["The learned potential PET-MAD, first guess at the structure, which DFT may not use (6 atoms): 14 s on 4 vCPUs (AMD EPYC).", "r²SCAN single point, 5 runs (6 atoms): from 6 s (7×7×7 k-mesh, light settings) to 10 s (1,024 k-points) on 4 vCPUs (Intel Xeon), summing to 41 s.", "r²SCAN relaxation (6 atoms, 432 k-points, 4 steps): 16 s on 4 vCPUs (Intel Xeon).", "r²SCAN single point with band energies (6 atoms, 8×8×8 k-mesh, bands at 96 k-points): 10 s on 4 vCPUs (Intel Xeon).", "r²SCAN single point with density of states (6 atoms, 6×6×6 k-mesh, 12×12×12 k-mesh for the density of states): 11 s on 4 vCPUs (Intel Xeon).", "r²SCAN+SOC single point with density of states (6 atoms, 6×6×6 k-mesh, 12×12×12 k-mesh for the density of states): 13 s on 16 vCPUs (Intel Xeon).", "Together these used 9.6 vCPU-minutes."]}}